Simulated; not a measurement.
{"formula": "Y3Zr3CuTe2", "space_group": "P-62m", "property": "Bader charges", "method": {"name": "r²SCAN, with Bader's analysis of the density", "program": "our DFT code", "known_error": "In our tests on over 100 crystals, our DFT code's and VASP's mean charges of an element differed by 0.01 e in the median, and by about 0.3 e at most, in perchlorates, where our DFT code's match a calculation with all the electrons."}, "notes": ["A Bader charge is not an oxidation state: in a salt it's usually smaller, and in an alloy it also counts how the atoms share the space.", "Our own script averages the atoms' charges, and gives any maximum of the density on a bond between two like atoms of a non-metal or metalloid to those atoms.", "Electrons between the atoms, as in an electride, count as an atom's unless the density has a maximum there.", "The values leave out spin–orbit coupling."], "caution": "The crystal's structure or ground state is in some doubt; see the notes after the results.", "structure": {"cell": {"a": 7.935, "c": 4.037}, "sites": [["Y", "3f", 0.3983, 0, 0], ["Zr", "3g", 0.7725, 0, 0.5], ["Cu", "1a", 0, 0, 0], ["Te", "2d", "1/3", "2/3", 0.5]], "relaxed_in": "r²SCAN", "starting_structure": "a calculated one from the Open Quantum Materials Database"}, "values": {"mean_charges_e": {"Y": 1.4, "Zr": 0.44, "Cu": -2.07, "Te": -1.73}, "mean_basin_volumes_Å3": {"Y": 17.9, "Zr": 23.4, "Cu": 24.3, "Te": 36.0}}, "ground_state": {"method": "r²SCAN", "program": "our DFT code", "energy_above_hull_meV_per_atom": 66, "magnetic_order": "ferromagnetic", "kind_of_order_is_decided_in_this_method": false}, "notes_on_the_results": {"notes": ["The remaining notes are on the crystal's structure and ground state.", "The magnetic order is undecided, since the lowest states are too close to rank with confidence. DFT often gives a metal weak moments that the real one lacks, so this one's may not be real."]}, "run_times": {"this_property": ["Our DFT code, r²SCAN single point with Bader charges (9 atoms, 588 k-points, spin-polarised): 44 s on 16 vCPUs (AMD EPYC)."]}}